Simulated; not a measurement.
{"formula": "K2SrP4O12", "space_group": "I-4", "property": "Bader charges", "method": {"name": "r²SCAN, with Bader's analysis of the density", "program": "our DFT code", "known_error": "In our tests on over 100 crystals, our DFT code's and VASP's mean charges of an element differed by 0.01 e in the median, and by about 0.3 e at most, in perchlorates, where our DFT code's match a calculation with all the electrons."}, "notes": ["Sites are numbered by element in the order of the structure's list, and are given only where an element's atoms differ by 0.05 e or more.", "A Bader charge is not an oxidation state: in a salt it's usually smaller, and in an alloy it also counts how the atoms share the space.", "Our own script averages the atoms' charges, and gives any maximum of the density on a bond between two like atoms of a non-metal or metalloid to those atoms.", "The remaining notes are on the crystal's structure and ground state.", "The gap in r²SCAN is typically 20 to 30% too narrow, by our tests."], "structure": {"cell": {"a": 7.441, "c": 10.166}, "sites": [["K", "4e", 0, 0, 0.1738], ["Sr", "2c", 0, 0.5, 0.25], ["P", "8g", 0.1585, 0.2193, 0.5338], ["O", "8g", 0.0535, 0.8045, 0.565], ["O", "8g", 0.1135, 0.6926, 0.0416], ["O", "8g", 0.1888, 0.752, 0.337]], "relaxed_in": "r²SCAN", "starting_structure": "a measured one from the Crystallography Open Database"}, "values": {"mean_charges_e": {"K": 0.9, "Sr": 1.71, "P": 3.85, "O": -1.58}, "charges_of_unlike_sites_e": {"O1": -1.61, "O2": -1.56, "O3": -1.56}, "mean_basin_volumes_Å3": {"K": 19.8, "Sr": 16.4, "P": 2.9, "O": 16.7}}, "ground_state": {"method": "r²SCAN", "program": "our DFT code", "energy_above_hull_meV_per_atom": 0, "magnetic_order": "none"}, "notes_on_the_results": {"notes": ["The basins leave out 5% of the cell, where the density is under 0.001 electrons per bohr³."]}, "run_times": {"this_property": ["Our DFT code, r²SCAN single point with Bader charges (19 atoms, 5×5×5 k-mesh): 38 s on 4 vCPUs (AMD EPYC)."]}}